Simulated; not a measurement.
{"material": "amorphous As₄₂Te₃₉Se₁₉", "nominal_atomic_percent": {"As": 42.0, "Se": 19.0, "Te": 39.0}, "how_its_cells_were_made": "A learned potential (a NEP) cooled 6 melts of about 100 atoms (starting temperature 1200 K) at 0.7 K/ps, under 0.3 GPa, and another, PET-MAD, annealed them. VASP, in r²SCAN+rVV10 without spin, then relaxed each glass's atoms and volume at 0 K. The melts were cooled under a load, which was chosen to bring six trial glasses near their measured densities. So fast a quench leaves more disorder than a real glass has, and the composition may really crystallise or unmix.", "cell": "Number 1 of 6. One cell's values scatter about the glass's.", "atoms_in_the_cell": {"As": 42, "Se": 19, "Te": 39}, "structure": {"method": "A learned potential's quench, last relaxed in r²SCAN+rVV10 by our DFT code.", "cubic_cell_side_angstrom": 14.612, "positions_angstrom": {"As": [[11.06, 10.9, 6.0], [4.52, 4.92, 6.05], [6.28, 12.92, 7.91], [10.33, 8.0, 0.27], [5.13, 5.46, 11.96], [1.46, 5.1, 8.37], [2.65, 11.74, 3.93], [11.58, 5.07, 7.39], [3.4, 1.24, 7.24], [9.63, 2.57, 9.47], [8.95, 11.63, 7.01], [1.24, 9.14, 8.51], [6.73, 8.16, 10.66], [9.41, 12.07, 10.49], [5.73, 13.93, 13.64], [4.22, 12.68, 5.67], [7.92, 9.7, 13.87], [0.51, 5.47, 5.23], [13.63, 4.63, 3.4], [13.96, 10.84, 12.35], [13.34, 0.99, 1.46], [2.92, 4.86, 2.95], [10.49, 4.88, 1.83], [10.11, 6.89, 8.34], [7.34, 10.08, 5.98], [4.28, 10.28, 0.91], [14.31, 11.42, 6.1], [10.72, 1.86, 14.06], [12.55, 5.85, 11.43], [14.18, 0.49, 12.43], [9.54, 0.5, 8.03], [8.35, 2.36, 5.29], [12.86, 7.96, 10.22], [13.43, 12.31, 14.31], [7.48, 0.92, 1.96], [0.92, 13.65, 13.97], [9.45, 10.65, 2.55], [3.51, 4.12, 0.65], [5.9, 2.69, 2.63], [11.53, 9.81, 1.5], [13.43, 4.1, 9.89], [10.7, 2.67, 4.6]], "Se": [[12.19, 13.74, 12.76], [12.91, 2.9, 0.07], [9.1, 6.84, 2.09], [13.79, 10.36, 8.22], [10.38, 5.02, 5.34], [4.28, 0.42, 5.16], [4.56, 7.16, 10.34], [5.58, 14.1, 1.4], [9.27, 10.23, 8.96], [7.72, 0.27, 4.27], [5.9, 3.89, 0.54], [7.43, 13.41, 10.0], [1.69, 10.15, 5.5], [4.51, 6.58, 3.21], [7.13, 6.74, 12.56], [0.63, 8.04, 10.62], [0.94, 3.52, 6.58], [7.52, 4.06, 3.78], [3.07, 6.46, 7.25]], "Te": [[0.48, 10.31, 1.61], [2.37, 1.62, 0.28], [11.81, 2.24, 10.9], [3.47, 9.6, 13.01], [0.67, 5.9, 1.8], [3.28, 6.22, 13.69], [12.65, 8.63, 3.56], [0.04, 2.21, 3.44], [2.79, 8.62, 2.31], [0.67, 14.15, 10.22], [0.75, 13.54, 3.92], [5.54, 10.3, 7.95], [6.42, 6.77, 6.17], [9.01, 11.95, 0.21], [10.71, 0.62, 1.81], [4.36, 14.25, 9.13], [0.55, 8.97, 13.79], [11.22, 13.48, 9.15], [13.46, 6.84, 6.78], [10.25, 8.64, 4.98], [11.68, 9.38, 12.2], [5.3, 3.1, 7.83], [6.12, 10.55, 12.07], [7.73, 2.42, 11.29], [10.8, 12.48, 3.88], [2.79, 11.1, 9.21], [9.13, 3.92, 14.42], [0.65, 13.84, 6.71], [2.13, 12.29, 11.83], [8.22, 0.24, 13.03], [3.96, 1.17, 12.73], [0.66, 3.98, 11.75], [10.02, 6.06, 10.88], [11.66, 1.3, 6.61], [7.77, 5.7, 8.36], [6.32, 8.66, 1.08], [2.88, 3.57, 10.04], [12.22, 6.19, 0.32], [6.15, 11.6, 4.18]]}}, "density": {"method": "The volume that VASP's r²SCAN+rVV10 gave after the learned potential's quench.", "known_error": "It was about 4% under the measured density in 32 chalcogenide glasses and films.", "g_per_cm3": 5.12}, "thermal_conductivity": {"method": "Calculated by the harmonic theory of Allen and Feldman, in r²SCAN+rVV10 without spin, by our plane-wave PAW DFT code. That relaxed the cell's atoms again at its volume, to 0.003 eV/Å, and found its force constants by perturbation theory, at 300 eV and Γ. They were interpolated to 4×4×4 wavevectors, with the long-ranged forces of the Born charges. A mode's diffusivity sums its couplings to the others by the heat flux, and we gave that sum's delta function a Gaussian's standard deviation of 0.33 meV, which is four spacings of the lower half of the modes. The modes have Bose–Einstein statistics, and the structure is frozen at every temperature. Anharmonicity, the long free paths of sound waves, any electrons' heat and a film's interfaces are left out.", "known_error": "It usually reads low, and it failed its check on changes. For about 35 chalcogenide glasses and films at room temperature, it gave a median of about 0.75 of the measured value, and 0.6 to 1.15 for eight in ten. Most bulk selenides read about 0.7, as did Ge₂Sb₂Te₅, the best-measured film, while one laboratory's films and two Te-rich glasses mostly read high. It followed the changes among bulk Ge–Ga–Se glasses, but among like tellurides it did worse than assuming none. Other temperatures are unchecked, and many such glasses soften or crystallise below 600 K.", "cautions": ["Some of these results are doubtful; see the notes after them."], "at_300_k_w_per_m_k": 0.132, "along_x_y_and_z_at_300_k_w_per_m_k": [0.137, 0.138, 0.121], "by_temperature_w_per_m_k": {"100 K": 0.123, "150 K": 0.128, "200 K": 0.13, "250 K": 0.131, "300 K": 0.132, "400 K": 0.132, "500 K": 0.133, "600 K": 0.133}, "notes_on_the_results": {"cautions": ["In this cell, some interpolated modes away from Γ are imaginary, and are left out."]}}, "dielectric_response": {"method": "Perturbation theory in r²SCAN+rVV10 by our DFT code, on one shifted k-point, with the ions' part from the harmonic modes at Γ. One soft mode can dominate that part in a cell.", "known_error": "These weren't checked against measurements, and defect levels in a quenched cell's gap can inflate them. In 99 chalcogenide cells the electronic constant was a median 6% above that of a method in VASP, and the static one 9%. In this cell, the program warned that the k-points may be too few for this response.", "electronic_dielectric_constant": 15.5, "static_dielectric_constant": 31.4, "mean_born_charges_e": {"As": 1.12, "Se": -1.38, "Te": -0.53}}, "run_times": ["r²SCAN+rVV10 relaxation, perturbation theory with a field and Allen–Feldman sums in our DFT code (100 atoms): 1,280 s on 16 vCPUs (AMD EPYC)."]}